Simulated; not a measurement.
{"formula": "KMgSb", "space_group": "P4/nmm", "property": "band gap", "method": {"name": "HSE06, without phonons or spin–orbit coupling, but for the values that name the coupling", "program": "dft", "known_error": "In our tests on 150 semiconductors to which it gave 1 to 4 eV, HSE06 missed the measured gap by 0.3 eV on average, and was up to about 1 eV too narrow in ionic ones."}, "notes": ["The change that spin–orbit coupling makes to the gap is from HSE06 made self-consistent with it.", "In our tests on 16 gaps under 4 eV, HSE06 with the coupling was 0.2 eV narrower than measured on average, and it can be 1 eV narrower in an ionic crystal."], "structure": {"origin_choice": 2, "cell": {"a": 4.798, "c": 8.18}, "sites": [["K", "2c", 0.25, 0.25, 0.353], ["Mg", "2a", 0.75, 0.25, 0], ["Sb", "2c", 0.25, 0.25, 0.7987]], "relaxed_in": "r²SCAN+rVV10", "starting_structure": "a measured one from the Crystallography Open Database"}, "values": {"band_gap_eV": 1.88, "gap_type": "indirect, but nearly direct", "valence_top_at": "Z", "conduction_bottom_at": "Γ", "least_direct_gap_eV": 1.89, "least_direct_gap_at": "Γ", "band_gap_with_spin_orbit_eV": 1.67, "least_direct_gap_with_spin_orbit_eV": 1.69}, "ground_state": {"method": "r²SCAN+rVV10", "program": "dft", "energy_above_hull_meV_per_atom": 0, "band_gap_eV": 1.72, "band_gap_with_spin_orbit_eV": 1.53, "magnetic_order": "none"}, "run_times": {"this_property": ["HSE06 single point with band energies, 2 runs (6 atoms): 7 s (18 k-points, bands at 1 k-point) and 17 s (75 k-points, bands at 3 k-points) on 16 vCPUs (AMD EPYC).", "HSE06+SOC single point with band energies (6 atoms, 18 k-points, bands at 1 k-point): 34 s on 16 vCPUs (AMD EPYC).", "Together these used 15 vCPU-minutes."]}}